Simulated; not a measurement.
{"formula": "SrCa2MgRh", "space_group": "P4/mmm", "property": "plasma frequency and Fermi velocity", "method": {"name": "r²SCAN", "program": "The DFT code and BoltzTraP2 26.3.1", "known_error": "In our tests on 28 metals, its plasma frequencies missed the measured ones by 13% in the median and were mostly too high, most of all in the magnets Fe and FeSn, at 1.7 and 2.6 times the measured."}, "notes": ["BoltzTraP2 interpolated the bands from 810 irreducible k-points. The sums over the Fermi surface are at 300 K, without spin–orbit coupling. The plasma frequency is Drude's, unscreened. All electrons are taken to have one mean free path λ, which isn't calculated. Correlations that make electrons heavier are left out.", "These are the figures of the magnetic order that is given, and can change much with that order."], "caution": "The crystal's structure or ground state is in some doubt; see the notes after the results.", "values": {"plasma_frequency_eV": 3.65, "rms_fermi_velocity_1e5_m_per_s": 5.17, "resistivity_times_mean_free_path_1e-16_ohm_m2": 20.3, "lowest_plasma_frequency_eV": 3.2, "highest_plasma_frequency_eV": 4.41, "resistivity_times_mean_free_path_along_best_axis_1e-16_ohm_m2": 14.1, "resistivity_times_mean_free_path_along_worst_axis_1e-16_ohm_m2": 26.0, "spin_polarisation_of_current_percent": -11}, "structure": {"cell": {"a": 5.494, "c": 5.32}, "sites": [["Sr", "1a", 0, 0, 0], ["Ca", "2e", 0, 0.5, 0.5], ["Mg", "1c", 0.5, 0.5, 0], ["Rh", "1d", 0.5, 0.5, 0.5]], "relaxed_in": "r²SCAN", "starting_structure": "a calculated one from the Alexandria database"}, "ground_state": {"method": "r²SCAN", "program": "dft", "energy_above_hull_meV_per_atom": 84, "magnetic_order": "ferromagnetic"}, "notes_on_the_results": {"notes": ["The plasma frequency is 3.20 eV in the ab plane and 4.41 along c, with a root mean square of 3.65.", "The resistivity times λ is 26.0 × 10⁻¹⁶ Ω m² in the ab plane and 14.1 along c, with a harmonic mean of 20.3.", "The mean plasma frequency is 2.44 eV for the majority spin and 2.72 eV for the minority spin, which add in squares. In these sums the two spins have 0.35 and 0.27 states per eV and atom, with root-mean-square velocities of 4.58 and 5.86 × 10⁵ m/s. With one relaxation time, the current's spin polarisation is 11%, in favour of the minority spin.", "The remaining notes are on the crystal's structure and ground state.", "DFT often gives a metal weak moments that the real one lacks, so this one's may not be real."]}, "run_times": {"this_property": ["r²SCAN single point with band energies (5 atoms, 588 k-points, bands at 58 k-points, spin-polarised): 62 s on 4 vCPUs (Intel Xeon).", "r²SCAN single point with band energies, 6 runs (5 atoms, 588 k-points, spin-polarised): from 11 s to 15 s (both of those: bands at 320 k-points) on 16 vCPUs, summing to 74 s.", "BoltzTraP2, band interpolation and Boltzmann transport, 4 runs (5 atoms): from 7 s (9 bands, 58 irreducible k-points) to 8 s (9 bands, 810 irreducible k-points) on 4 vCPUs (AMD EPYC), summing to 29 s.", "Together these used 26 vCPU-minutes."]}}